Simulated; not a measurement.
{"formula": "Zr2RhGe2", "space_group": "C2/m", "property": "electric field gradients and quadrupole couplings", "method": {"name": "r²SCAN", "program": "dft", "known_error": "In our tests on 74 crystals, 83 quadrupole couplings of various elements lay typically 10% from the measured ones, and within 25% four times in five, though small ones can be far off."}, "notes": ["The gradients are for atoms at rest. Vzz is the tensor's principal value of largest size. A coupling is the size of eQVzz/h, for the isotope's tabulated quadrupole moment Q (Stone, IAEA, INDC(NDS)-0833, 2021). A site's number counts its element's sites in the structure's order."], "caution": "Some of these results are doubtful; see the notes after them.", "structure": {"cell": {"a": 10.248, "b": 4.044, "c": 9.667, "beta": 117.75}, "sites": [["Zr", "4i", 0.0039, 0, 0.1778], ["Zr", "4i", 0.1839, 0, 0.6033], ["Rh", "4i", 0.2822, 0, 0.1382], ["Ge", "4i", 0.3625, 0, 0.9288], ["Ge", "4i", 0.472, 0, 0.6188]], "relaxed_in": "r²SCAN", "starting_structure": "a calculated one, made by putting other elements into a structure from the Materials Project or the Crystallography Open Database and relaxing it with the learned potential PET-OMat"}, "values": {"sites": {"Zr1": {"Vzz_1e21_V_per_m2": -2.52, "asymmetry": 0.09, "isotope": "91Zr", "quadrupole_coupling_size_MHz": 10.7, "highest_NQR_line_MHz": 3.21}, "Zr2": {"Vzz_1e21_V_per_m2": -4.48, "asymmetry": 0.35, "isotope": "91Zr", "quadrupole_coupling_size_MHz": 19.1, "highest_NQR_line_MHz": 5.59}, "Rh": {"Vzz_1e21_V_per_m2": 4.64, "asymmetry": 0.3}, "Ge1": {"Vzz_1e21_V_per_m2": 5.84, "asymmetry": 0.99, "isotope": "73Ge", "quadrupole_coupling_size_MHz": 27.7, "highest_NQR_line_MHz": 4.22}, "Ge2": {"Vzz_1e21_V_per_m2": 8.07, "asymmetry": 0.33, "Vzz_axis": "towards a neighbouring Ge", "isotope": "73Ge", "quadrupole_coupling_size_MHz": 38.2, "highest_NQR_line_MHz": 6.32}}}, "ground_state": {"method": "r²SCAN", "program": "dft", "energy_above_hull_meV_per_atom": 33, "magnetic_order": "none"}, "notes_on_the_results": {"notes": ["By Löwdin's projections, Ge1's p orbital along the axis of Vzz holds 0.93 electrons, and the two across it 1.07 each on average; Ge2's p orbital along the axis of Vzz holds 0.92 electrons, and the two across it 1.10 each on average. These counts move charge from anions to cations, so they compare only between sites with like neighbours, and to about 0.03 electron. In our tests an imbalance of under 0.2 electron followed the gradient poorly.", "At Zr1, Zr2 and Rh, a coarser mesh of k-points may change the gradient by up to a quarter, or by 0.04 × 10²¹ V/m² where it is small.", "Where the asymmetry is near 1, Vzz's sign and axis say little."]}, "run_times": {"this_property": ["r²SCAN single point with electric field gradients, 2 runs (10 atoms): 20 s (1,080 k-points) and 41 s (2,400 k-points) on 16 vCPUs (AMD EPYC).", "r²SCAN single point (10 atoms, 540 k-points): 30 s on 16 vCPUs (Intel Xeon).", "Together these used 24 vCPU-minutes."]}}